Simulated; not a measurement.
{"formula": "EuMn(CO3)2", "space_group": "R-3", "property": "band gap", "method": {"name": "HSE06, without phonons or spin–orbit coupling", "program": "our DFT code", "known_error": "In our tests on three rock-salt chalcogenides of divalent europium, HSE06's gap was 1 to 1.5 eV narrower than the measured one, and we have no test on its other compounds."}, "notes": ["The least direct gap is taken within one spin.", "With divalent europium this gap depends on the code: VASP's is usually about 0.3 eV narrower than our DFT code's.", "Excitations within a partly filled d shell can absorb light far below this gap.", "HSE06 with spin–orbit coupling isn't set up here for magnets.", "Coordinates of k are in the reciprocal axes of the conventional cell.", "The remaining notes are on the crystal's structure and ground state.", "r²SCAN can make the volume of a compound of divalent Eu 5% too small.", "r²SCAN puts europium's filled 4f states too high, so the real gap may be much wider than r²SCAN's.", "r²SCAN+U can choose the wrong magnetic order, or give one to a crystal that really has none."], "caution": "The crystal's structure or ground state is in some doubt; see the notes after the results.", "values": {"band_gap_eV": 3.06, "gap_type": "indirect, but nearly direct", "valence_top_at": "zone-boundary point k = (0, 0.5, 1)", "conduction_bottom_at": "zone-boundary point k = (0, 0, 1.5)", "least_direct_gap_eV": 3.08, "least_direct_gap_at": "zone-boundary point k = (0, 0, 1.5)", "band_gap_with_spin_orbit_eV": null, "sizes_of_the_largest_moments_within_atomic_spheres_μB": {"Eu": 6.81, "Mn": 4.3}}, "structure": {"cell": {"a": 4.988, "c": 16.859}, "sites": [["Eu", "3a", 0, 0, 0], ["Mn", "3b", 0, 0, 0.5], ["C", "6c", 0, 0, 0.2424], ["O", "18f", 0.044, 0.2772, 0.2437]], "relaxed_in": "r²SCAN+U (U = 1.7 eV on Mn)", "starting_structure": "a calculated one from the Open Quantum Materials Database"}, "ground_state": {"method": "r²SCAN+U", "program": "our DFT code", "energy_above_hull_meV_per_atom": 22, "band_gap_eV": 1.06, "magnetic_order": "ferrimagnetic", "kind_of_order_is_decided_in_this_method": false}, "notes_on_the_results": {"notes": ["Both edges belong to the majority spin.", "The remaining notes are on the crystal's structure and ground state.", "The magnetic order is undecided, since the lowest states are too close to rank with confidence."]}, "run_times": {"this_property": ["Our DFT code, HSE06 single point with band energies (10 atoms, 81 k-points, bands at 4 k-points, spin-polarised): 27 s on 16 vCPUs (AMD EPYC)."]}}